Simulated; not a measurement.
{"step": "CH* → C* + H*", "covered_by": "O*, 15 in the cell, or 12.1 a nm²", "face": "tetragonal WSi₂(112)", "about": "Part of a network of reactions for the thermal atomic layer deposition of WSi2 on itself. The slab was cut from the crystal at rev-vdW-DF2's lattice (a = 3.226, c = 7.858 Å), and is 8.4 Å thick, with its lowest 57% of atoms held and Si outermost. In rev-vdW-DF2 it had the lowest surface energy of 19 endings of 9 low-index faces that aren't polar, each in its smallest cell, at chemical potentials midway between those of the film's equilibria with its two neighbouring solids. In rev-vdW-DF2's tests of this slab with Cl, CO and an adatom, a finer k-mesh than the energies' moved an energy of adsorption by up to 0.005 eV (0.3%), a wider cell (where the site was the same) by 0.04 eV (2.4%), and more held layers by 0.09 eV (5.5%), where the percentages are of those energies' mean size. Its outer atoms shift off their symmetric places, in patterns that lie within 0.02 eV a cell of one another. The film is taken to be this form of the crystal, though it may grow in another, or be amorphous.", "method": "Plane-wave PAW DFT in our DFT code. rev-vdW-DF2 made the structures and vibrations, from starts that learned potentials proposed, and r²SCAN+rVV10, optB88-vdW and RPBE are single points on those structures. optB88-vdW is close kin to rev-vdW-DF2, so their agreement shows little. RPBE has no dispersion, so it binds large fragments too weakly, to the slab and to each other. A star marks what is adsorbed. Energies are electronic, with no zero-point energy unless they say so. PET-MAD ran with D3 dispersion. The slab is W24Si60, with its lowest 48 atoms held, in a cell of 1.24 nm² by 25 Å, with a dipole correction. Its k-mesh is 2×2 shifted for structures and 3×3 for energies, which are extrapolated from a Gaussian smearing of 0.2 eV. Each energy had a search for lower electronic states. rev-vdW-DF2's also tested for a magnet, and the other methods have spin only where it found one. In a bond or a structure the slab's atoms are marked (s) and the layer's (l), and z is from the slab's highest atom under the layer alone. Atoms count as bonded within 1.22 times the sum of their covalent radii plus 0.1 Å, and hollows of different stacking aren't told apart. Wavenumbers are with the slab held still, so by the reduced mass the stretch of a bond to one of its atoms is too low, by up to about half where that atom is much the lighter. The layer is held still too, so the stretch of a heavy atom's bond to one of its light atoms can be several times too low. The layer's copies are spectators, and whatever the equation names is added to them. Every structure has that same count, which stay whole on the slab but are arranged anew, and its energy is taken against the layer alone, as its own search arranged it, which needn't be the lowest way. What is added can squeeze the spectators into the rest of a small cell, which can cost more than on a wide face at this coverage. Only a metal atom that is added, bare or in a complex, may bond to spectators, and not if one of its ligands is their like. Any other bond to one counts as another species, and so as another step. Whether such a layer would form, or last at a process's temperature, isn't tested here. Each reactant and product is at its lowest found, in a cell of its own with the whole layer.", "the_layer_alone_in_rev-vdW-DF2": {"copies_by_their_bonds": {"O to 2 Si": 9, "O to 2 Si and 1 W": 6}, "copies_under_a_slab_atom": 3, "it_rebuilds_the_face": "It moves atoms of the slab by up to about 1.4 Å."}, "search": "The learned potential PET-MAD began 18 scans and 40 guesses with the bonds half made, tried tops in 64 further arrangements of the spectators, and refined the lowest. DFT tried 1 of its lowest paths, and a lower one may exist. Moves between sites, of the spectators too, are taken to be faster than the step.", "known_errors": ["Against 15 barriers of small molecules on Ru, Rh, Ir and NiAl, derived from measurements (three are those of functionals that match molecular beams, one of them RPBE), the mean absolute error was 0.41 eV (46% of the mean size) in rev-vdW-DF2, 0.50 (55%) in r²SCAN+rVV10, 0.35 (39%) in optB88-vdW and 0.16 (18%) in RPBE. On average rev-vdW-DF2 put the 7 from the gas 0.56 eV (77%) too low, the 5 splittings on the surface 0.29 eV (31%) too low and the 3 recombinations 0.28 eV (22%) too high. In rev-vdW-DF2, 29 differences between them of over 0.2 eV (0.87 on average) were 58% off, and 86% had the right sign. So rev-vdW-DF2 missed our pass mark (0.2 eV and 25%, with differences under 50% off and 85% right in sign). RPBE met it. Trends between faces are barely tested. No measured case had a halogen, a precursor or a large ligand, or was on Mo or a silicide.", "That check is of clean faces. Among spectators only two values were checked, water's binding among O on Ru and CO's barrier to burning among O on Rh (with 0.44 of a layer, against the measured 0.5), and the mean absolute error was 0.18 eV (20% of the mean size) in rev-vdW-DF2, 0.33 (37%) in r²SCAN+rVV10, 0.18 (21%) in optB88-vdW and 0.27 (30%) in RPBE. These are too few for a pass.", "A lower arrangement may exist. A fragment that is no step's reactant has seldom had such a start.", "Of 161 random states and tops on covered faces, a search twice as long from another seed found one lower by over 0.1 eV for 29 (18%), by 1.12 eV at most, and only a higher one for 25. It found one for 1 of the 2 that had none.", "In 14 random cases with no spin in the narrower cells, VASP's r²SCAN+rVV10 gave the saddles' heights over their two ends within 0.008 eV of this program's on average (1.0% of their mean size), and 0.04 eV at worst."], "outcome": "The top is a saddle that was converged on DFT's forces, with a negative curvature along its mode. DFT relaxations from its two sides gave the structures before and after it. Those could stop at 0.05 eV/Å, so either may be a shelf and no true minimum.", "top_above_the_reactants_eV": {"covered": {"rev-vdW-DF2": 0.9, "r²SCAN+rVV10": 0.86, "optB88-vdW": 0.94, "RPBE": 0.86, "range": "0.08 eV, 9% of their mean size (0.08 eV without RPBE)"}, "clean": {"rev-vdW-DF2": 1.89, "r²SCAN+rVV10": 2.04, "optB88-vdW": 1.91, "RPBE": 1.91}}, "top_above_the_products_eV": {"covered": {"rev-vdW-DF2": 0.21, "r²SCAN+rVV10": 0.39, "optB88-vdW": 0.23, "RPBE": 0.22, "range": "0.18 eV, 69% of their mean size (0.18 eV without RPBE)"}, "clean": {"rev-vdW-DF2": 1.08, "r²SCAN+rVV10": 1.17, "optB88-vdW": 1.15, "RPBE": 1.12}}, "reaction_energy_eV": {"covered": {"rev-vdW-DF2": 0.69, "r²SCAN+rVV10": 0.47, "optB88-vdW": 0.71, "RPBE": 0.64, "range": "0.24 eV, 38% of their mean size (0.24 eV without RPBE)", "signs": "agree"}, "clean": {"rev-vdW-DF2": 0.81, "r²SCAN+rVV10": 0.87, "optB88-vdW": 0.76, "RPBE": 0.8}}, "rise_of_the_top_from_the_clean_face_eV": {"rev-vdW-DF2": -0.12, "r²SCAN+rVV10": -0.33, "optB88-vdW": -0.23, "RPBE": -0.15, "range": "0.21 eV, 101% of their mean size (0.21 eV without RPBE)", "signs": "agree"}, "rates": {"about": "By transition-state theory, at kT/h over the highest in free energy of the top and the two sides, with no tunnelling, diffusion or count of equivalent paths. Where two fragments meet, a constant is per site, and is to be multiplied by both coverages. The adsorbate's atoms vibrate harmonically on a rigid slab, with imaginary modes and those under 50 cm⁻¹ raised to that, which understates the entropy of what is loosely bound. They leave out the layer's own vibrations and the entropy of its arrangements.", "°C": [200, 300, 400], "forward": {"rev-vdW-DF2_zero_point_change_to_the_top_eV": -0.13, "rev-vdW-DF2_prefactor_over_the_top_at_300_°C_per_s": "1.2e+13", "log10_rate_constant_per_s": {"rev-vdW-DF2": [4.7, 6.3, 7.3], "r²SCAN+rVV10": [5.2, 6.6, 7.6], "optB88-vdW": [4.3, 5.9, 7.0], "RPBE": [5.2, 6.7, 7.7], "range": [0.9, 0.8, 0.7], "range_without_RPBE": [0.9, 0.7, 0.6]}}, "backward": {"rev-vdW-DF2_zero_point_change_to_the_top_eV": -0.01, "rev-vdW-DF2_prefactor_over_the_top_at_300_°C_per_s": "6.8e+12", "log10_rate_constant_per_s": {"rev-vdW-DF2": [10.7, 11.1, 11.4], "r²SCAN+rVV10": [8.8, 9.5, 10.0], "optB88-vdW": [10.5, 10.9, 11.2], "RPBE": [10.6, 11.0, 11.3], "range": [1.9, 1.6, 1.4], "range_without_RPBE": [1.9, 1.6, 1.4]}}}, "in_rev-vdW-DF2": {"apart": {"CH*": "C to 1 Si and 1 W", "C*": "C to 3 Si and 1 W", "H*": "H to 1 W"}, "along_the_path": {"before": {"eV_against_the_top_on_the_structures_mesh": -0.93, "parting_C1–H2_Å": 1.11, "bonded": "C to 2 Si and 1 W"}, "top": {"eV_against_the_top_on_the_structures_mesh": 0.0, "parting_C1–H2_Å": 1.9, "bonded": "C to 3 Si and 1 W; H to 1 W"}, "after": {"eV_against_the_top_on_the_structures_mesh": -0.09, "parting_C1–H2_Å": 2.66, "bonded": "C to 3 Si and 1 W; H to 1 Si and 1 W"}}, "at_the_top": {"bonds_to_the_slab_Å": {"C1–Si(s)": [1.94, 1.97, 2.24], "C1–W(s)": [2.01], "H2–W(s)": [1.73]}, "bader_charge_e": -1.87, "bader_charges_e": {"C1": -1.66, "H2": -0.21}, "work_function_eV": {"the_layer_alone": 5.66, "with_it": 6.03}, "wavenumbers_cm-1": "296i 252 426 617 725 1907", "to_the_nearest_spectators_Å": ["H2–O(l) 2.22", "H2–O(l) 2.47", "C1–O(l) 2.90"], "structure_Å": "C1 0.00 0.00 -1.17; H2 1.08 1.35 -0.39; Si(s) -1.29 0.17 -2.99; Si(s) 1.47 -0.65 -2.31; W(s) 0.37 1.84 -1.89; Si(s) -1.30 -0.93 -0.08; O(l) 3.13 1.86 0.31; O(l) 1.01 3.48 0.84; O(l) -0.49 -2.04 0.84"}}, "doubts": ["Some of these results are doubtful; see the notes after them."], "notes_on_the_results": {"doubts": ["CH*, with the layer, moves an atom of the slab by about 1.74 Å, so it doesn't simply lie on the face as that was cut.", "CH* on the clean face moves distant atoms of the slab by up to 0.43 Å, so its energy may include a change of the face itself.", "C*, with the layer, moves an atom of the slab by about 1.81 Å, so it doesn't simply lie on the face as that was cut.", "C* on the clean face moves distant atoms of the slab by up to 0.41 Å, so its energy may include a change of the face itself.", "H*, with the layer, moves an atom of the slab by about 1.7 Å, so it doesn't simply lie on the face as that was cut.", "The top, with the layer, moves an atom of the slab by about 1.83 Å, so it doesn't simply lie on the face as that was cut."]}, "run_times": ["a search for a fragment's layers with the learned potential PET-MAD (113 atoms): 4,256 s on 16 vCPUs (AMD EPYC).", "anneals by molecular dynamics, and relaxations with a learned potential, and not DFT (99 atoms): 131 s on one shared H100.", "relaxations with a learned potential, and not DFT (99 atoms): 2 s on one shared H100.", "rev-vdW-DF2 relaxation of a slab in our DFT code, 3 runs (99 atoms): 96 to 158 s each on 16 vCPUs (AMD EPYC, Intel Xeon).", "rev-vdW-DF2 single point on a slab in our DFT code, with a search for lower electronic states, 3 runs (99 to 101 atoms): 31 to 622 s each on 16 vCPUs (AMD EPYC, Intel Xeon).", "a search for a fragment's poses with the learned potential PET-MAD (86 atoms): 126 s on 16 vCPUs (AMD EPYC).", "a search for a step's saddles with the learned potential PET-MAD, 2 runs (86 to 101 atoms): 843 to 1,299 s each on 16 vCPUs (AMD EPYC, Intel Xeon).", "a search for a fragment's poses among spectators with the learned potential PET-MAD (101 atoms): 931 s on 16 vCPUs (Intel Xeon).", "rev-vdW-DF2 search for a saddle and its ends in our DFT code, with the learned potential PET-MAD choosing the steps (101 atoms): 416 s on 16 vCPUs (AMD EPYC).", "r²SCAN+rVV10 single point on a slab in our DFT code, with a search for lower electronic states, 2 runs (99 to 101 atoms): 160 to 277 s each on 16 vCPUs (AMD EPYC, Intel Xeon).", "optB88-vdW single point on a slab in our DFT code, with a search for lower electronic states, 2 runs (99 to 101 atoms): 53 to 66 s each on 16 vCPUs (AMD EPYC).", "RPBE single point on a slab in our DFT code, with a search for lower electronic states, 2 runs (99 to 101 atoms): 51 to 61 s each on 16 vCPUs (AMD EPYC, Intel Xeon).", "rev-vdW-DF2 force constants of an adsorbate by finite differences in our DFT code (101 atoms): 160 s on 16 vCPUs (AMD EPYC)."]}